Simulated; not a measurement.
{"formula": "La2Rh3Sn5", "space_group": "Cmc2_1", "property": "relaxed structure and formation energy", "method": {"name": "r²SCAN", "program": "dft", "known_error": "On alloys and other crystals with few anions or none in our tests, it missed measured formation enthalpies by 0.05 eV per atom and volumes by 1.5% on average. Its competing phases and elements may have used any of our builds. Put on one zero, their energies agreed within 0.13 meV per atom in nine of ten, but about one magnetic run in fifty ended in another state."}, "notes": ["A learned potential took the relaxation's first steps, and DFT finished it. No distortion of lower symmetry was looked for, except any that an order of spins or orbitals brings, so the crystal may be unstable against one.", "The values with spin–orbit coupling rest on a further run, with no atom moved. All the others leave it out.", "The hull is built from a list of measured and predicted phases of these elements, in the same method. Most of those were relaxed by a learned potential and then loosely by DFT, which in a few left the potential's cell as it was.", "In our tests the cohesive energies of 22 transition metals missed by 0.4 eV per atom on average, and a compound carries its elements' errors in proportion.", "The states at the Fermi level are averaged over about 0.1 eV.", "A label such as La1 counts that element's sites, in the structure's order.", "The formation energy is relative to double hcp La, fcc Rh and grey Sn.", "r²SCAN puts grey tin, the reference for Sn, about 0.1 eV per atom too far below white tin, the metal (against the real difference in Mehl et al., arXiv:2010.07168). So a metal's formation energy can be about 0.1 eV too high for each Sn atom, as our fit to measured intermetallics also finds, with a wide scatter. That changes its energy above the hull only where elemental Sn is a competing phase."], "values": {"formation_energy_eV_per_atom": -0.776, "energy_above_hull_meV_per_atom": 13, "cohesive_energy_eV_per_atom": 4.82, "band_gap_eV": 0.0, "states_at_fermi_level_per_eV_per_atom": 0.52, "unenhanced_sommerfeld_coefficient_mJ_per_K2_per_mol_of_atoms": 1.23, "density_g_per_cm3": 8.79, "volume_Å3_per_atom": 22.29, "magnetic_order": "none", "formation_energy_with_spin_orbit_eV_per_atom": -0.773, "band_gap_with_spin_orbit_eV": 0.0, "states_at_fermi_level_with_spin_orbit_per_eV_per_atom": 0.51, "dimensions_of_bonding": 3, "is_polar": true, "nearest_neighbours_Å": {"Rh–Sn": 2.65, "La–Rh": 2.81, "La–Sn": 3.25}, "neighbours": {"La1": "5 Rh (1 at 2.81, 2 at 3.15 and 2 at 3.48 Å), 8 Sn at 3.26 to 3.45 Å and 2 La at 3.92 Å", "La2": "10 Sn at 3.25 to 3.68 Å and 5 Rh (2 at 3.30, 2 at 3.60 and 1 at 3.70 Å) [1 more Sn at 4.11 Å]", "Rh1": "6 Sn at 2.72 to 2.95 Å and 3 La (1 at 2.81 and 2 at 3.30 Å)", "Rh2": "7 Sn at 2.71 to 2.86 Å and 2 La at 3.60 Å", "Rh3": "5 Sn at 2.65 to 2.84 Å and 5 La (2 at 3.15, 2 at 3.48 and 1 at 3.70 Å)", "Sn1": "3 Rh (2 at 2.65 and 1 at 2.74 Å), 3 Sn (1 at 3.23 and 2 at 3.32 Å) and 4 La (2 at 3.26, 1 at 3.35 and 1 at 3.38 Å)", "Sn2": "4 Rh (1 at 2.72, 2 at 2.78 and 1 at 2.86 Å), 5 Sn (1 at 3.04, 2 at 3.25 and 2 at 3.40 Å) and 3 La (2 at 3.29 and 1 at 3.57 Å)", "Sn3": "3 Rh (2 at 2.75 and 1 at 2.78 Å), 4 Sn (1 at 3.04, 1 at 3.23 and 2 at 3.25 Å) and 3 La (2 at 3.25 and 1 at 3.51 Å)", "Sn4": "4 Rh (1 at 2.71, 1 at 2.79 and 2 at 2.95 Å), 7 Sn at 3.18 to 3.74 Å and 3 La (2 at 3.45 and 1 at 3.68 Å) [1 more La at 4.11 Å]", "Sn5": "4 Rh (1 at 2.78, 2 at 2.83 and 1 at 2.84 Å), 3 Sn (1 at 3.18 and 2 at 3.32 Å) and 5 La (2 at 3.26, 2 at 3.41 and 1 at 3.44 Å)"}, "lowest_mixture_of_other_formulas": [{"formula": "LaRhSn2", "space_group": "Cmcm", "share_of_atoms": 0.6, "formation_energy_eV_per_atom": -0.844, "structure_is_from": "the Materials Project"}, {"formula": "LaRh4Sn6", "space_group": "I-42m", "share_of_atoms": 0.275, "formation_energy_eV_per_atom": -0.633, "structure_is_from": "OQMD"}, {"formula": "LaRh2Sn2", "space_group": "P4/nmm", "share_of_atoms": 0.125, "formation_energy_eV_per_atom": -0.813, "structure_is_from": "OQMD"}], "energy_above_that_mixture_meV_per_atom": 6}, "measured": ["Measured on La2Sn5Rh3 (Ibam): volume 22.12 Å³/atom (diffraction)."], "structure": {"cell": {"a": 4.547, "b": 26.775, "c": 7.322}, "sites": [["La", "4a", 0, 0.0261, 0], ["La", "4a", 0, 0.3276, 0.0335], ["Rh", "4a", 0, 0.1065, 0.7529], ["Rh", "4a", 0, 0.2766, 0.543], ["Rh", "4a", 0, 0.4478, 0.7828], ["Sn", "4a", 0, 0.0957, 0.3806], ["Sn", "4a", 0, 0.2057, 0.8349], ["Sn", "4a", 0, 0.2108, 0.2498], ["Sn", "4a", 0, 0.3771, 0.5021], ["Sn", "4a", 0, 0.4512, 0.1629]], "relaxed_in": "r²SCAN", "before_relaxation": {"source": "a calculated one from the Alexandria database", "space_group": "Cmc2_1", "cell": {"a": 4.576, "b": 26.855, "c": 7.347}, "sites": [["La", "4a", 0, 0.0256, 0], ["La", "4a", 0, 0.3278, 0.0396], ["Rh", "4a", 0, 0.1062, 0.7547], ["Rh", "4a", 0, 0.2763, 0.548], ["Rh", "4a", 0, 0.4487, 0.784], ["Sn", "4a", 0, 0.096, 0.3797], ["Sn", "4a", 0, 0.2059, 0.8381], ["Sn", "4a", 0, 0.21, 0.2547], ["Sn", "4a", 0, 0.3772, 0.5068], ["Sn", "4a", 0, 0.4513, 0.1647]]}}, "notes_on_the_results": {"notes": ["The crystal lies 13 meV per atom above another structure of this formula, a measured one (COD 1523037) in space group Ibam. That structure has a formation energy of −0.789 eV per atom and 22.8 Å³ per atom, and is listed with 20 atoms in its primitive cell. On its own mesh of k-points, that structure's gap is zero in r²SCAN.", "The relaxed crystal is itself among the listed phases, one built by analogy with a form of Tb₂Rh₃Sn₅.", "No lower state came from starting with parallel or opposed spins."]}, "run_times": {"relaxation_and_ground_state": ["The learned potential PET-MAD, first guess at the structure, which DFT may not use (20 atoms): 8 s on 4 vCPUs (AMD EPYC).", "r²SCAN single point, 3 runs (20 atoms): from 51 s (100 k-points, light settings) to 65 s (20 k-points, spin-polarised) on 4 vCPUs (Intel Xeon), summing to 2.9 min.", "r²SCAN single point, 9 runs: from 24 s (20 atoms, 80 k-points, spin-polarised, light settings) to 2.5 min (40 atoms, 50 k-points, spin-polarised, light settings) on 16 vCPUs (Intel Xeon), summing to 8.5 min.", "r²SCAN relaxation (20 atoms, 135 k-points, 6 steps): 59 s on 16 vCPUs (Intel Xeon).", "r²SCAN single point with band energies (20 atoms, 120 k-points, bands at 118 k-points): 78 s on 16 vCPUs (Intel Xeon).", "r²SCAN single point with density of states (20 atoms, 80 k-points, 640-point k-mesh for the density of states): 27 s on 16 vCPUs (AMD EPYC).", "r²SCAN+SOC single point with density of states (20 atoms, 80 k-points, 640-point k-mesh for the density of states): 2.7 min on 16 vCPUs (Intel Xeon).", "Together these used 3.9 vCPU-hours."]}}